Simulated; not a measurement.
{"formula": "Cr2(CN2)3", "space_group": "R-3c", "property": "refractive index and optical absorption", "method": {"name": "r²SCAN by independent particles, moved to HSE06's gap, without excitons, local fields, phonons or spin–orbit coupling", "program": "dft", "known_error": "We have no test on magnets, and in our tests on 54 other crystals with direct gaps over 1.2 eV, it missed the refractive index measured below the gap by 3% on average."}, "notes": ["In a magnet one shift for all transitions is crude, and those within an ion's own shell, which colour many such crystals, are missing.", "HSE06 can open a false gap in a magnetic chalcogenide, pnictide or intermetallic compound of V, Cr, Fe, Co or Ni that is really a metal, or make a real gap far too wide: in one of our tests three times the measured one.", "The onsets share the error of HSE06's gap. In our tests on 44 magnetic insulators of 3d metals, HSE06 missed the measured gap, mostly an edge of absorption, by 0.7 eV on average, and was usually too wide.", "Coordinates of k are in the reciprocal axes of the conventional cell.", "The remaining notes are on the crystal's structure and ground state.", "r²SCAN can choose the wrong magnetic order, or give one to a crystal that really has none."], "caution": "The crystal's structure or ground state is in some doubt; see the notes after the results.", "structure": {"cell": {"a": 5.497, "c": 27.956}, "sites": [["Cr", "12c", 0, 0, 0.1653], ["C", "18e", 0.3166, 0, 0.25], ["N", "36f", 0.0018, 0.381, 0.5405]], "relaxed_in": "r²SCAN", "starting_structure": "a calculated one from the Materials Project"}, "values": {"refractive_index_at_long_wavelengths": 2.37, "electronic_permittivity": 5.88, "refractive_index_at_589_nm": 2.55, "refractive_index_at_589_nm_by_polarisation": {"across c": 2.09, "along c": 3.47}, "birefringence_at_long_wavelengths": 1.114, "birefringence_at_589_nm": 1.384, "abbe_number": 8.3, "onset_of_direct_absorption_at_1_per_μm_eV": 3.07, "onset_above_band_gap_eV": 0.07, "onset_of_direct_absorption_at_10_per_μm_eV": 3.08, "direct_absorption_at_589_nm_per_μm": 0, "efficiency_of_an_ideal_solar_cell_0.5_μm_thick_by_direct_absorption_percent": 3.8}, "ground_state": {"method": "r²SCAN", "program": "dft", "energy_above_hull_meV_per_atom": 51, "magnetic_order": "ferromagnetic"}, "notes_on_the_results": {"notes": ["Every transition is moved up by 1.11 eV, which makes the least direct gap 3.07 eV, as in HSE06. The band gap in HSE06 is 3.00 eV, and without phonons nothing is absorbed between the two.", "The transition across r²SCAN's least direct gap, at a point near k = (0.25, 0.04, 0.08), is allowed: its Kane energy 2|p|²/m is 1.4 eV, as a mean over polarisations (0.00 across c and 4.3 along c).", "Some polarisation reaches 1 per μm at 3.07 eV, and at 3.19 eV all of them do, a spread of 0.12 eV. By axis, it is first reached at 3.19 eV across c and 3.07 eV along c.", "Up to 10 eV, the mean ε₂, smoothed, has peaks of 7.3 at 3.6 eV, 7.2 at 4.8 eV and 3.9 at 8.9 eV.", "The mean indices, the absorption, its onsets and the efficiency are from n and k averaged over the three principal polarisations, whose permittivities are the eigenvalues of the complex tensor. The electronic permittivity is the mean of those eigenvalues in the static limit, and so needn't be the mean index squared.", "Sunlight (AM1.5G) offers 1.9 mA/cm² above the band gap of 3.00 eV, of which a film 500 nm thick on a mirror, with no reflection at its front, absorbs 1.5. With only the radiative loss of a perfect absorber with that gap, a film's efficiency would be 3.8%.", "The remaining notes are on the crystal's structure and ground state.", "Without a U, the gap in r²SCAN of a compound with moments on an open d shell can be several times too narrow."]}, "run_times": {"this_property": ["HSE06 single point with band energies (22 atoms, 32 k-points, bands at 2 k-points, spin-polarised): 52 s on 16 vCPUs (AMD EPYC).", "r²SCAN single point with independent-particle optics, 2 runs (22 atoms, 200 k-points, spin-polarised): 20 s (1 k-point for the optics, 50 empty bands) and 3.5 min (78 empty bands) on 16 vCPUs (AMD EPYC).", "Together these used 76 vCPU-minutes."]}}